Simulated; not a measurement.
{"formula": "Ti2NiAl3", "space_group": "P6_3/mmc", "property": "optical response and colour of a metal", "method": {"name": "r²SCAN", "program": "dft", "known_error": "In our tests on 21 metals, its reflectance near 633 nm missed the measured one by 4 percentage points in the median, but by 19 to 28 in copper, TiN and AuAl₂, and in an earlier test by 38 in VN."}, "notes": ["The spectrum is that of independent particles, without local fields or spin–orbit coupling. The free electrons' damping isn't calculated, but taken as 0.1 eV. The transitions between bands are smeared by 0.1 eV, and their lifetimes, which would smooth peaks and dips, are left out.", "A reflectance is a flat surface's at normal incidence, and the colour is that of its mirror reflection in daylight. They and ε are means over polarisations. The film is free-standing and has that mean ε, and the sunlight is AM1.5G. The sphere is far smaller than the wavelength, and a value for a range is a mean over photon energy.", "These are the figures of the magnetic order that is given, and can change much with that order. The plasma energy and colour can be far off if the moments are false.", "The lowest plasmon is taken as the first energy at which ε₁ rises through zero with an ε₂ under 2, or under 5 if that zero is sharp. The strongest peak of energy loss can lie far higher. Over 8 eV ε₁ often grazes zero, so the plasmon can be many eV wide, and another zero could have counted. Its energy hasn't been tested against measurement.", "The remaining notes are on the crystal's structure and ground state.", "r²SCAN can give a metal moments that are too large, or that the real one lacks, and can choose the wrong order."], "structure": {"cell": {"a": 5.121, "c": 7.831}, "sites": [["Ti", "4f", "1/3", "2/3", 0.0658], ["Ni", "2a", 0, 0, 0], ["Al", "6h", 0.8325, 0.665, 0.25]], "relaxed_in": "r²SCAN", "starting_structure": "a calculated one from the Materials Project"}, "values": {"unscreened_plasma_energy_of_free_electrons_eV": 2.52, "least_unscreened_plasma_energy_over_polarisations_eV": 2.12, "polarisation_of_plasmon_and_onset": "along c", "lowest_plasmon_eV": 17.52, "interband_onset_eV": null, "reflectance_percent": {"450 nm": 49, "550 nm": 54, "633 nm": 56, "650 nm": 57}, "permittivity_at_633_nm": {"ε1": -0.55, "ε2": 22}, "interband_ε2": {"0.5 eV": 58, "0.75 eV": 51, "1 eV": 33, "1.25 eV": 25, "1.5 eV": 26, "2 eV": 21, "3 eV": 14, "5 eV": 12}, "plasmonic_quality_−ε1/ε2_at_633_nm": 0.02, "colour_CIELAB": {"L*": 78, "a*": 0, "b*": 5, "C*": 5}, "sunlight_absorbed_by_an_opaque_piece_percent": 44, "daylight_through_a_10_nm_film_percent": 23, "width_of_hyperbolic_range_eV": 0.0, "absorption_of_a_small_sphere_in_water_um2_per_um3": {"400 to 700 nm": 15, "700 to 1350 nm": 4.8}, "mean_interband_ε2_from_800_to_2500_nm": 37}, "ground_state": {"method": "r²SCAN", "program": "dft", "energy_above_hull_meV_per_atom": 0, "magnetic_order": "ferromagnetic"}, "notes_on_the_results": {"notes": ["The free electrons' plasma energy is 2.52 eV (2.1 across c and 3.2 along c). The plasmon is given for light polarised along c, where the crystal conducts best. That polarisation's ε₁ first rises through zero at 1.16 eV, but with an ε₂ of 27 that is too damped to count as a plasmon. The lowest zero that is sharp, or has little loss, is the plasmon at 17.52 eV.", "Up to 8 eV, the mean ε₂ of the transitions between bands has a local peak of 12 at 5.5 eV. For light polarised along c, the ε₂ of the transitions between bands is already over 1 at 0.3 eV, the lowest energy that is looked at, so no onset is given. A clear window, in which it stays under 1 just above the plasmon, is looked for only where the plasmon lies under 5 eV.", "At 633 nm, by axis, ε is 0.40 + 22i across c and −2.4 + 22i along c. Depending on the polarisation, it reflects 55% across c and 57% along c, a contrast of 2 points.", "The absorption of a small sphere of it in water has no strong, clear peak between 0.5 and 5 eV, but rises to 39 μm² per μm³ by 5 eV. The sphere's plasmon needs ε₁ near −3.5 and a small ε₂.", "From 0.3 eV, the lowest energy that is looked at, to 1.15 eV, ε₁ is negative for one polarisation and positive for another, and that is the widest of several such stretches. But to count as hyperbolic it has to be larger in size than ε₂ in both, and no such range is 0.05 eV wide. Within that stretch it comes nearest at 0.40 eV, where ε is 13 + 68i across c and −19 + 91i along c."]}, "run_times": {"this_property": ["r²SCAN single point with independent-particle optics (12 atoms, 1,008 k-points, 139 bands, k·p interpolation between the k-points, spin-polarised): 59 s on 16 vCPUs (AMD EPYC)."]}}